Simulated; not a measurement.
{"formula": "Cd5TeS4", "space_group": "I-4m2", "property": "Seebeck coefficient against doping and temperature", "of": {"carriers": "electrons"}, "method": {"name": "Boltzmann equation at a constant relaxation time, on r²SCAN's bands with spin–orbit coupling and without rVV10", "program": "The DFT code and BoltzTraP2 26.3.1", "known_error": "In our tests on 18 doped crystals with gaps under 1 eV in r²SCAN, it missed 76 measured coefficients by 24 μV/K in the median, and nine in ten by under 100. Our checks add no k-points between the lines that a note describes, so a value can occasionally be off by several times what they show, above all where many bands cross near an edge, as in a supercell."}, "notes": ["Each mass is that of one parabolic band with as many electrons and the same conductivity or Seebeck coefficient. Those are of the electrons alone, and count the undoped crystal's own among them.", "The values without an axis are for grains of all orientations side by side.", "While one sign of carrier conducts, the coefficient depends on how the relaxation time changes with energy, and not on its length. The second set of values has scattering in proportion to the density of states, which in doped crystals missed measurements by more, nearly always falling short, and sometimes had the wrong sign.", "The highest power factor is sought among the dopings of 10¹⁷ to 10²¹ per cm³ that give the coefficient the carriers' own sign, and leave the Fermi level within 0.5 eV of the gap.", "Doping only moves the Fermi level in the static crystal's bands, which is crude at 10²¹ per cm³. Phonon drag and polarons are left out, and whether the crystal can be so doped or so heated isn't calculated.", "The remaining notes are on the crystal's structure and ground state.", "Without spin–orbit coupling, a narrow gap in r²SCAN+rVV10 of a compound of Sb, Te, Hg or Tl can be too wide as well as too narrow.", "With spin–orbit coupling a gap in r²SCAN+rVV10 is usually too narrow, so it needn't be nearer the real one than the gap without."], "caution": "Some of these results are doubtful; see the notes after them.", "structure": {"cell": {"a": 4.256, "c": 29.538}, "sites": [["Cd", "2a", 0, 0, 0], ["Cd", "4e", 0, 0, 0.1896], ["Cd", "4e", 0, 0, 0.4056], ["Te", "2c", 0, 0.5, 0.25], ["S", "4f", 0, 0.5, 0.0472], ["S", "4f", 0, 0.5, 0.6418]], "relaxed_in": "r²SCAN+rVV10", "starting_structure": "a calculated one from the Materials Project"}, "values": {"net_doping_per_cm3": [1e+18, 1e+19, 1e+20, 1e+21], "seebeck_coefficient_microvolt_per_K": {"300 K": [-241, -88, -25, null], "600 K": [-333, -155, -50, null], "900 K": [-372, -205, -74, null]}, "seebeck_coefficient_with_scattering_by_density_of_states_microvolt_per_K": {"300 K": [-192, -51, -6, null], "600 K": [-276, -102, -14, null], "900 K": [-323, -144, -25, null]}, "seebeck_coefficient_by_axis_microvolt_per_K": {"a": {"300 K": [-241, -87, -25, null], "600 K": [-333, -154, -50, null], "900 K": [-364, -204, -74, null]}, "c": {"300 K": [-242, -88, -26, null], "600 K": [-335, -156, -51, null], "900 K": [-388, -206, -74, null]}}, "conductivity_over_relaxation_time_1e18_per_ohm_m_s": {"300 K": [0.19, 1.7, 12, null], "600 K": [0.17, 1.6, 12, null], "900 K": [0.17, 1.5, 11, null]}, "conductivity_over_relaxation_time_by_axis_1e18_per_ohm_m_s": {"a": {"300 K": [0.19, 1.7, 12, null], "600 K": [0.17, 1.6, 11, null], "900 K": [0.17, 1.5, 11, null]}, "c": {"300 K": [0.19, 1.7, 12, null], "600 K": [0.18, 1.6, 12, null], "900 K": [0.17, 1.5, 12, null]}}, "undoped_seebeck_coefficient_microvolt_per_K": {"600 K": -436, "900 K": -277}, "undoped_seebeck_coefficient_with_scattering_by_density_of_states_microvolt_per_K": {"600 K": -668, "900 K": -438}, "undoped_seebeck_coefficient_by_axis_microvolt_per_K": {"a": {"600 K": -319, "900 K": -187}, "c": {"600 K": -736, "900 K": -510}}, "undoped_conductivity_over_relaxation_time_1e18_per_ohm_m_s": {"600 K": 0.0019, "900 K": 0.048}, "undoped_conductivity_over_relaxation_time_by_axis_1e18_per_ohm_m_s": {"a": {"600 K": 0.002, "900 K": 0.052}, "c": {"600 K": 0.0016, "900 K": 0.04}}, "undoped_carriers_of_each_sign_per_cm3": {"600 K": 8800000000000000.0, "900 K": 2.5e+17}, "fermi_level_above_the_conduction_band_bottom_eV": {"300 K": [0.0, 0.11, 0.43, null], "600 K": [-0.07, 0.09, 0.42, null], "900 K": [-0.15, 0.05, 0.4, null]}, "conductivity_mass_in_electron_masses": {"300 K": [0.15, 0.16, 0.24, null], "600 K": [0.16, 0.17, 0.24, null], "900 K": [0.18, 0.19, 0.25, null]}, "seebeck_mass_in_electron_masses": {"300 K": [0.14, 0.14, 0.18, null], "600 K": [0.14, 0.15, 0.18, null], "900 K": [0.15, 0.16, 0.18, null]}, "highest_power_factor_over_relaxation_time_1e10_W_per_m_K2_s": {"300 K": 1.4, "600 K": 4.0, "900 K": 7.2}, "doping_at_that_power_factor_per_cm3": {"300 K": 4e+18, "600 K": 1e+19, "900 K": 3e+19}, "seebeck_coefficient_at_that_power_factor_microvolt_per_K": {"300 K": -135, "600 K": -135, "900 K": -133}, "gap_of_these_bands_eV": 0.8}, "ground_state": {"method": "r²SCAN+rVV10", "program": "dft", "energy_above_hull_meV_per_atom": 23, "magnetic_order": "none"}, "notes_on_the_results": {"notes": ["The undoped crystal's own electrons and holes change the coefficient by 10 μV/K or more up to 10¹⁸ per cm³ at 900 K, and the second set's often at heavier doping and lower temperature too. Those values hang on the gap, and on giving electrons and holes the same relaxation time. r²SCAN usually makes a gap too narrow. HSE06 gives these bands a gap of 1.21 eV.", "The bands have a gap of 0.80 eV, against a gap of 0.95 eV without spin–orbit coupling.", "The sums count the calculated bands' states within 1.2 eV of the band edges, with BoltzTraP2's limit on the Fermi function's argument (fd._FD_XMAX) set to 60. For the second set, our script finds the mean squared velocity at each energy in bins of 0.005 meV, on up to eight randomly shifted k-meshes.", "BoltzTraP2 interpolated the bands from 582 k-points that symmetry leaves distinct, and misses further points near the edges by about 1 meV. The crystal's lattice planes lie up to 14.8 Å apart, so each k-point near a band edge was put on a line of 16 across the zone, at right angles to those planes. As a check, the sums were repeated with lines of half as many, and with a Fourier series that is smoother from one line to the next, each time with other random shifts. That changes the given tables of Seebeck coefficients and conductivities by 3% or less, with a coefficient's size taken as at least 86 μV/K and at most 500.", "The undoped values hang on the gap, and the coefficient above all on the assumption that electrons and holes have the same relaxation time. At 600 K they hold only for a perfect crystal, since a real one's defects can outnumber so few carriers. At 300 K so few carriers cross the gap that they aren't given.", "A null Seebeck coefficient at one doping is where the Fermi level would lie over 0.5 eV beyond the gap, which wasn't calculated.", "The remaining notes are on the crystal's structure and ground state.", "Learned potentials relaxed some other structures of this formula and put them higher, and DFT didn't calculate them, so one may still be lower."]}, "run_times": {"this_property": ["r²SCAN single point, 2 runs (10 atoms): 16 s (49 k-points) and 19 s (144 k-points) on 4 vCPUs.", "r²SCAN single point with band energies, 2 runs (10 atoms, 100 k-points): 25 s (bands at 16 k-points) and 37 s (bands at 75 k-points) on 4 vCPUs (AMD EPYC).", "r²SCAN+SOC single point with band energies, 6 runs (10 atoms, 81 k-points): from 20 s (bands at 12 k-points) to 3.6 min (bands at 171 k-points) on 16 vCPUs, summing to 10 min.", "BoltzTraP2, band interpolation and Boltzmann transport, 3 runs (10 atoms, 14 bands): from 21 s to 27 s (both of those: 582 irreducible k-points) on 4 vCPUs (AMD EPYC), summing to 72 s.", "Together these used 2.9 vCPU-hours."]}}